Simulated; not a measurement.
{"formula": "Ca3Si2O7", "space_group": "Ima2", "property": "Seebeck coefficient against doping and temperature", "of": {"carriers": "electrons"}, "method": {"name": "Boltzmann equation at a constant relaxation time, on r²SCAN's bands with spin–orbit coupling", "program": "The DFT code and BoltzTraP2 26.3.1", "known_error": "In our only tests with gaps over 1 eV in r²SCAN, on three oxides and TiCoSb, whose gaps reach 2.2 eV, it fell short of all 14 measured coefficients, typically by a third. Our checks add no k-points between the lines that a note describes, so a value can occasionally be off by several times what they show, above all where many bands cross near an edge, as in a supercell."}, "notes": ["Each mass is that of one parabolic band with as many electrons and the same conductivity or Seebeck coefficient.", "The values without an axis are for grains of all orientations side by side.", "While one sign of carrier conducts, the coefficient depends on how the relaxation time changes with energy, and not on its length. The second set of values has scattering in proportion to the density of states, which in doped crystals missed measurements by more, nearly always falling short, and sometimes had the wrong sign.", "The highest power factor is sought among the dopings of 10¹⁷ to 10²¹ per cm³ that give the coefficient the carriers' own sign, and leave the Fermi level within 0.5 eV of the gap.", "Doping only moves the Fermi level in the static crystal's bands, which is crude at 10²¹ per cm³. Phonon drag and polarons are left out, and whether the crystal can be so doped or so heated isn't calculated.", "The remaining notes are on the crystal's structure and ground state.", "The gap in r²SCAN is typically 20 to 30% too narrow, by our tests."], "caution": "Some of these results are doubtful; see the notes after them.", "values": {"net_doping_per_cm3": [1e+18, 1e+19, 1e+20, 1e+21], "seebeck_coefficient_microvolt_per_K": {"300 K": [-410, -218, -71, null], "600 K": [-500, -304, -128, null], "900 K": [-551, -354, -168, null]}, "seebeck_coefficient_with_scattering_by_density_of_states_microvolt_per_K": {"300 K": [-364, -176, -44, null], "600 K": [-450, -256, -87, null], "900 K": [-500, -303, -121, null]}, "seebeck_coefficient_by_axis_microvolt_per_K": {"a": {"300 K": [-409, -217, -70, null], "600 K": [-496, -300, -121, null], "900 K": [-540, -343, -153, null]}, "b": {"300 K": [-410, -218, -72, null], "600 K": [-501, -306, -131, null], "900 K": [-556, -359, -174, null]}, "c": {"300 K": [-410, -219, -72, null], "600 K": [-502, -306, -132, null], "900 K": [-556, -360, -175, null]}}, "conductivity_over_relaxation_time_1e18_per_ohm_m_s": {"300 K": [0.053, 0.52, 4.9, null], "600 K": [0.05, 0.5, 4.8, null], "900 K": [0.048, 0.47, 4.5, null]}, "conductivity_over_relaxation_time_by_axis_1e18_per_ohm_m_s": {"a": {"300 K": [0.053, 0.52, 4.9, null], "600 K": [0.05, 0.49, 4.6, null], "900 K": [0.045, 0.45, 4.2, null]}, "b": {"300 K": [0.05, 0.5, 4.7, null], "600 K": [0.048, 0.48, 4.6, null], "900 K": [0.046, 0.46, 4.4, null]}, "c": {"300 K": [0.055, 0.55, 5.2, null], "600 K": [0.053, 0.53, 5.1, null], "900 K": [0.051, 0.51, 5.0, null]}}, "fermi_level_above_the_conduction_band_bottom_eV": {"300 K": [-0.06, 0.01, 0.14, null], "600 K": [-0.17, -0.05, 0.12, null], "900 K": [-0.31, -0.12, 0.1, null]}, "conductivity_mass_in_electron_masses": {"300 K": [0.53, 0.54, 0.57, null], "600 K": [0.56, 0.56, 0.59, null], "900 K": [0.59, 0.6, 0.62, null]}, "seebeck_mass_in_electron_masses": {"300 K": [0.52, 0.52, 0.53, null], "600 K": [0.52, 0.53, 0.53, null], "900 K": [0.52, 0.52, 0.52, null]}, "highest_power_factor_over_relaxation_time_1e10_W_per_m_K2_s": {"300 K": 3.0, "600 K": 7.9, "900 K": 13}, "doping_at_that_power_factor_per_cm3": {"300 K": 3e+19, "600 K": 9e+19, "900 K": 1e+20}, "seebeck_coefficient_at_that_power_factor_microvolt_per_K": {"300 K": -132, "600 K": -138, "900 K": -154}, "gap_of_these_bands_eV": 5.35}, "structure": {"cell": {"a": 21.97, "b": 5.084, "c": 11.436}, "sites": [["Ca", "4a", 0, 0, 0], ["Ca", "4b", 0.25, 0.0011, 0.2984], ["Ca", "8c", 0.1043, 0.5031, 0.23], ["Ca", "8c", 0.1682, 0.5032, 0.5231], ["Si", "4a", 0, 0, 0.2527], ["Si", "4b", 0.25, 0.5728, 0.1092], ["Si", "8c", 0.1004, 0.0588, 0.4204], ["O", "4b", 0.25, 0.2473, 0.6095], ["O", "4b", 0.25, 0.7078, 0.9779], ["O", "8c", 0.041, 0.1878, 0.3429], ["O", "8c", 0.0419, 0.6788, 0.6716], ["O", "8c", 0.0917, 0.1931, 0.5476], ["O", "8c", 0.0962, 0.7426, 0.4156], ["O", "8c", 0.1589, 0.1983, 0.3584], ["O", "8c", 0.1912, 0.7032, 0.176]], "relaxed_in": "r²SCAN", "starting_structure": "a measured one from the Crystallography Open Database"}, "ground_state": {"method": "r²SCAN", "program": "dft", "energy_above_hull_meV_per_atom": 1, "magnetic_order": "none"}, "notes_on_the_results": {"notes": ["The bands have a gap of 5.35 eV, against a gap of 5.36 eV without spin–orbit coupling.", "Within 0.3 eV of their bottom, the conduction bands have minima at Γ (one valley).", "The sums count the calculated bands' states within 1.2 eV of the band edges, with BoltzTraP2's limit on the Fermi function's argument (fd._FD_XMAX) set to 60. For the second set, our script finds the mean squared velocity at each energy in bins of 0.005 meV, on up to eight randomly shifted k-meshes.", "BoltzTraP2 interpolated the bands from 333 k-points that symmetry leaves distinct, and misses further points near the edges by about 2 meV. The crystal's lattice planes lie up to 11.0 Å apart, so each k-point near a band edge was put on a line of 16 across the zone, at right angles to those planes. As a check, the sums were repeated with lines of half as many, and with a Fourier series that is smoother from one line to the next, each time with other random shifts. That changes the given tables of Seebeck coefficients and conductivities by 1% or less, with a coefficient's size taken as at least 86 μV/K and at most 500.", "A null Seebeck coefficient at one doping is where the Fermi level would lie over 0.5 eV beyond the gap, which wasn't calculated."]}, "run_times": {"this_property": ["r²SCAN+SOC single point with band energies, 3 runs (48 atoms, 24 k-points): from 1.7 min (bands at 19 k-points) to 3.9 min (bands at 71 k-points) on 16 vCPUs (AMD EPYC), summing to 7.5 min.", "r²SCAN+SOC single point with band energies, 2 runs (48 atoms, 24 k-points, bands at 131 k-points): 6.5 to 19 min each on 16 vCPUs (Intel Xeon).", "BoltzTraP2, band interpolation and Boltzmann transport, 3 runs (48 atoms, 70 bands): from 52 s (179 irreducible k-points) to 70 s (333 irreducible k-points) on 4 vCPUs (AMD EPYC), summing to 3.0 min.", "BoltzTraP2, band interpolation and search for valleys (48 atoms, 70 bands, 77 irreducible k-points): 4 s on 4 vCPUs (Intel Xeon).", "Together these used 8.9 vCPU-hours."]}}